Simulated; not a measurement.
{"formula": "YZrGe", "space_group": "P4/nmm", "property": "relaxed structure and formation energy", "method": {"name": "r²SCAN", "program": "dft", "known_error": "On alloys and other crystals with few anions or none in our tests, it missed measured formation enthalpies by 0.05 eV per atom and volumes by 1.5% on average. Its competing phases and elements may have used any of our builds. Put on one zero, their energies agreed within 0.13 meV per atom in nine of ten, but about one magnetic run in fifty ended in another state."}, "notes": ["A learned potential took the relaxation's first steps, and DFT finished it. No distortion of lower symmetry was looked for, except any that an order of spins or orbitals brings, so the crystal may be unstable against one.", "The hull is built from a list of measured and predicted phases of these elements, in the same method. Most of those were relaxed by a learned potential and then loosely by DFT, which in a few left the potential's cell as it was.", "In our tests the cohesive energies of 22 transition metals missed by 0.4 eV per atom on average, and a compound carries its elements' errors in proportion.", "The states at the Fermi level are averaged over about 0.1 eV.", "The formation energy is relative to hcp Y (ferromagnetic in r²SCAN, unlike the real metal; the moments lower that metal by about 40 meV per Y atom), ω-Zr (lower in r²SCAN than its usual form) and diamond Ge.", "Our list of phases has no other structure of this formula, so none was compared."], "structure": {"origin_choice": 2, "cell": {"a": 4.194, "c": 7.919}, "sites": [["Y", "2c", 0.25, 0.25, 0.3472], ["Zr", "2a", 0.75, 0.25, 0], ["Ge", "2c", 0.25, 0.25, 0.737]], "relaxed_in": "r²SCAN", "before_relaxation": {"source": "a calculated one from the Alexandria database", "space_group": "P4/nmm", "origin_choice": 2, "cell": {"a": 4.198, "c": 7.943}, "sites": [["Y", "2c", 0.25, 0.25, 0.3483], ["Zr", "2a", 0.75, 0.25, 0], ["Ge", "2c", 0.25, 0.25, 0.7367]]}}, "values": {"formation_energy_eV_per_atom": -0.808, "energy_above_hull_meV_per_atom": 9, "cohesive_energy_eV_per_atom": 5.37, "band_gap_eV": 0.0, "states_at_fermi_level_per_eV_per_atom": 0.67, "unenhanced_sommerfeld_coefficient_mJ_per_K2_per_mol_of_atoms": 1.59, "density_g_per_cm3": 6.03, "volume_Å3_per_atom": 23.22, "magnetic_order": "none", "dimensions_of_bonding": 3, "is_polar": false, "nearest_neighbours_Å": {"Zr–Ge": 2.96, "Y–Ge": 3.04}, "neighbours": {"Y": "5 Ge (4 at 3.04 and 1 at 3.09 Å), 4 Zr at 3.46 Å and 4 Y at 3.83 Å", "Zr": "4 Ge at 2.96 Å, 4 Zr at 2.97 Å and 4 Y at 3.46 Å", "Ge": "4 Zr at 2.96 Å and 5 Y (4 at 3.04 and 1 at 3.09 Å)"}, "lowest_mixture_of_other_formulas": [{"formula": "Y5Ge3", "space_group": "P6_3/mcm", "share_of_atoms": 0.533, "formation_energy_eV_per_atom": -0.927, "structure_is_from": "the Materials Project"}, {"formula": "Zr2Ge", "space_group": "I4/mcm", "share_of_atoms": 0.4, "formation_energy_eV_per_atom": -0.806, "structure_is_by_analogy": true}, {"formula": "Zr", "share_of_atoms": 0.067}], "energy_above_that_mixture_meV_per_atom": 9}, "notes_on_the_results": {"notes": ["The relaxed crystal is itself among the listed phases, one built by analogy with a form of YTiGe.", "No lower state came from starting with parallel or opposed spins. The first, coarse run had moments, which died in the relaxation."]}, "run_times": {"relaxation_and_ground_state": ["The learned potential PET-MAD, first guess at the structure, which DFT may not use (6 atoms): 17 s on 4 vCPUs (AMD EPYC).", "r²SCAN single point, 11 runs: from 7 s (6 atoms, 216 k-points, light settings) to 28 s (6 atoms, 64 k-points, spin-polarised) on 4 vCPUs (AMD EPYC), summing to 2.7 min.", "r²SCAN single point, 2 runs (12 atoms, spin-polarised, light settings): 8 s (147 k-points) and 17 s (144 k-points) on 16 vCPUs (AMD EPYC).", "r²SCAN relaxation, 2 runs (6 atoms, 294 k-points, spin-polarised): 15 s (5 steps) and 19 s (6 steps) on 16 vCPUs (AMD EPYC).", "r²SCAN single point with band energies (6 atoms, 384 k-points, bands at 160 k-points): 16 s on 4 vCPUs (AMD EPYC).", "Together these used 29 vCPU-minutes."]}}